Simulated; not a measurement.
{"formula": "RbBi", "space_group": "P2_1/c", "property": "relaxed structure and formation energy", "method": {"name": "r²SCAN+rVV10", "program": "our DFT code"}, "notes": ["A learned potential took the relaxation's first steps, and DFT finished it. No distortion of lower symmetry was looked for, except any that an order of spins or orbitals brings, so the crystal may be unstable against one.", "The values with spin–orbit coupling rest on a further run, with no atom moved. All the others leave it out. In our tests on six compounds, our DFT code and VASP differed by 0.01 eV per atom on average in the coupling's effect on the formation energy.", "The hull is built from a list of measured and predicted phases of these elements, in the same method. Most of those were relaxed by a learned potential and then loosely by DFT, which in a few left the potential's cell as it was.", "Without spin–orbit coupling, which lowers free atoms of Tl, Pb, Bi and Po, the cohesive energy is too high.", "A label such as Rb1 counts that element's sites, in the structure's order.", "The formation energy is relative to bcc Rb and rhombohedral Bi.", "The relaxed crystal is itself among the listed phases, one from the Materials Project.", "Its band edges weren't searched for again with spin–orbit coupling, so its gap with that may be too wide. Its two gaps alone don't show whether spin–orbit coupling has inverted the bands.", "Without spin–orbit coupling, the gap in r²SCAN+rVV10 of a compound of Pb, Bi or Po can be far wider than the real one, as it is in PbTe and Bi₂Te₃.", "With spin–orbit coupling a gap in r²SCAN+rVV10 is usually too narrow, unless the bands are inverted, so it needn't be nearer the real one than the gap without."], "caution": "Some of these results are doubtful; see the notes after them.", "structure": {"cell": {"a": 14.756, "b": 7.439, "c": 13.919, "beta": 113.95}, "sites": [["Rb", "4e", 0.1051, 0.1985, 0.4682], ["Rb", "4e", 0.1556, 0.5772, 0.6869], ["Rb", "4e", 0.3485, 0.6283, 0.0487], ["Rb", "4e", 0.3807, 0.1337, 0.8603], ["Bi", "4e", 0.077, 0.7025, 0.3827], ["Bi", "4e", 0.1048, 0.0684, 0.7313], ["Bi", "4e", 0.3918, 0.1139, 0.1358], ["Bi", "4e", 0.4279, 0.6506, 0.8146]], "relaxed_in": "r²SCAN+rVV10", "before_relaxation": {"source": "a calculated one from the Materials Project", "space_group": "P2_1/c", "cell": {"a": 14.991, "b": 7.541, "c": 14.121, "beta": 113.39}, "sites": [["Rb", "4e", 0.1052, 0.1964, 0.4667], ["Rb", "4e", 0.156, 0.5764, 0.6886], ["Rb", "4e", 0.3514, 0.6411, 0.0493], ["Rb", "4e", 0.3761, 0.1181, 0.8549], ["Bi", "4e", 0.0747, 0.7009, 0.3809], ["Bi", "4e", 0.1018, 0.0666, 0.7302], ["Bi", "4e", 0.3955, 0.1265, 0.1365], ["Bi", "4e", 0.4284, 0.634, 0.8128]]}}, "values": {"formation_energy_eV_per_atom": -0.483, "energy_above_hull_meV_per_atom": 0, "cohesive_energy_eV_per_atom": 2.17, "band_gap_eV": 0.59, "gap_is_direct": false, "least_direct_gap_eV": 0.63, "density_g_per_cm3": 5.6, "volume_Å3_per_atom": 43.64, "magnetic_order": "none", "formation_energy_with_spin_orbit_eV_per_atom": -0.495, "band_gap_with_spin_orbit_eV": 0.43, "least_direct_gap_with_spin_orbit_eV": 0.46, "dimensions_of_bonding": 3, "is_polar": false, "nearest_neighbours_Å": {"Bi–Bi": 3.02, "Rb–Bi": 3.7}, "neighbours": {"Rb1": "7 Bi at 3.72 to 4.16 Å and 3 Rb (1 at 3.94, 1 at 3.99 and 1 at 4.10 Å) [1 more Bi at 4.52 Å]", "Rb2": "8 Bi at 3.72 to 4.43 Å and 6 Rb (2 at 3.94 to 3.99 and 4 at 4.59 to 4.74 Å)", "Rb3": "6 Bi at 3.70 to 3.99 Å and 7 Rb at 4.07 to 4.72 Å [1 more Bi at 4.51 Å]", "Rb4": "8 Bi at 3.71 to 4.54 Å and 6 Rb at 4.07 to 4.72 Å [1 more Bi at 5.25 Å]", "Bi1 and Bi3": "2 Bi at 3.02 to 3.06 Å (110° apart) and 7 Rb at 3.71 to 4.16 Å [1 more Rb at 4.51 to 4.52 Å]", "Bi2 and Bi4": "2 Bi at 3.02 to 3.06 Å (113 to 114° apart) and 6 Rb at 3.70 to 4.00 Å [more Rb from 4.42 Å]"}, "lowest_mixture_of_other_formulas": [{"formula": "Rb5Bi4", "space_group": "Cm", "share_of_atoms": 0.75, "formation_energy_eV_per_atom": -0.482, "structure_is_from": "the Materials Project"}, {"formula": "RbBi2", "space_group": "Fd-3m", "share_of_atoms": 0.25, "formation_energy_eV_per_atom": -0.376, "structure_is_from": "the Materials Project"}], "energy_above_that_mixture_meV_per_atom": -28}, "notes_on_the_results": {"notes": ["With a gap as narrow as this crystal's, r²SCAN+rVV10 can put the wrong valley lowest, as it does in Ge.", "Learned potentials relaxed some other structures of this formula and put them higher, and DFT didn't calculate them, so one may still be lower. The nearest are in space groups P2_12_12_1 and P4/mmm, and are estimated to lie about 15 and 80 meV per atom higher.", "No moments survive from a start with parallel spins.", "The band gap is indirect, from a point near k = (0.33, 0, −0.5) to a point near k = (0.39, 0, 0.08). At their nearest, the two edges' k-points lie 0.20 Å⁻¹ apart. The least direct gap lies at a point near k = (0.43, 0, 0.1). Here k is in the reciprocal axes of the conventional cell."], "on_the_method": {"known_error": "On compounds with a large volume per atom in our tests, it missed measured formation enthalpies by 0.06 eV per atom and volumes by 1.7% on average. Its competing phases and elements may have used any of our builds. Put on one zero, their energies agreed within 0.13 meV per atom in nine of ten, but about one magnetic run in fifty ended in another state."}}, "run_times": {"relaxation_and_ground_state": ["The learned potential PET-MAD, first guess at the structure, which DFT may not use (32 atoms): 18 s on 4 vCPUs (AMD EPYC).", "Our DFT code, r²SCAN+rVV10 single point, 2 runs (32 atoms): 14 s (12 k-points) and 16 s (9 k-points, spin-polarised) on 16 vCPUs (AMD EPYC).", "Our DFT code, r²SCAN+rVV10 relaxation, 2 runs (32 atoms): 22 s (32 k-points, 2 steps) and 35 s (16 k-points, 7 steps) on 16 vCPUs (AMD EPYC).", "Our DFT code, r²SCAN+rVV10 single point with band energies, 3 runs (32 atoms, 24 k-points): from 42 s (bands at 33 k-points) to 59 s (bands at 56 k-points) on 16 vCPUs (AMD EPYC), summing to 2.4 min.", "Our DFT code, r²SCAN+rVV10+SOC single point with band energies (32 atoms, 12 k-points, bands at 14 k-points): 71 s on 16 vCPUs (AMD EPYC).", "Together these used 82 vCPU-minutes."]}}